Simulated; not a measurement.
{"formula": "WSeS", "space_group": "P-3m1", "property": "point defect", "of": {"defect": "Nb on W's site"}, "method": {"name": "DD-RSH-CAM supercell at one k-point, with the atoms held where r²SCAN+rVV10 left them after a search in PBEsol, and corrected for its size", "program": "VASP 6.6.1, with our DFT code for the band gap and the permittivities, and pydefect 0.10.1 for the correction", "known_error": "Four deep acceptors' levels were 0.4 to 1.2 eV deeper than measured."}, "notes": ["Charges from +1 to −1 were calculated, in a supercell of 54 atoms whose images lie 9.7 Å apart. There, at one mean-value k-point, away from Γ, VASP relaxed nine defect structures with PBEsol, and then, with r²SCAN+rVV10, the best at each charge that the defect held. A relaxation stops, often at its first step in the second functional, once it is predicted to gain under 4 meV more in the first or 8 meV in the second, and that gain is counted. One that runs out of steps may have up to 50 meV left. The size correction (after Kumagai and Oba) uses a static permittivity of 5.9 to 14.1 by axis.", "Where Nb has a partly filled d or f shell, its levels are less sure, since its structures and spins are r²SCAN's, and a hybrid too can misplace such a shell.", "Only the nearest neighbours are listed, so longer bonds may be left out."], "caution": "Some of these results are doubtful; see the notes after them.", "structure": {"cell": {"a": 3.234, "c": 12.83}, "sites": [["W", "2d", "1/3", "2/3", 0.2402], ["Se", "2d", "1/3", "2/3", 0.6274], ["S", "2d", "1/3", "2/3", 0.879]], "relaxed_in": "r²SCAN+rVV10", "starting_structure": "a calculated one from the Materials Project"}, "values": {"host_band_gap_eV": 1.4, "stable_charges": [0, -1], "transition_levels": [{"charges": "0/-1", "above_valence_band_eV": null, "below_conduction_band_eV": null}]}, "ground_state": {"method": "r²SCAN+rVV10", "program": "our DFT code", "energy_above_hull_meV_per_atom": 11, "magnetic_order": "none"}, "notes_on_the_results": {"notes": ["VASP then ran DD-RSH-CAM on three of the defect's structures and on the perfect cell, with the atoms held. Those are the states that were stable in r²SCAN or might become so, and the hybrid hasn't tested any other charge. The valence-band top is the perfect cell's highest level, moved by r²SCAN's step from its k-point to the true top, and the gap of 1.4 eV is DD-RSH-CAM's by our DFT code. These values leave out spin–orbit coupling, which narrows the ground state's gap by 0.05 eV. DD-RSH-CAM's share of exact exchange falls from 100% at short range to 9% at long range, which is the inverse of the crystal's electronic permittivity, and is half way between at 0.4 Å. Where a band edge is made of d levels whose shell isn't full, DD-RSH-CAM's gap can be far too wide: by 1 to 3 eV in the monoxides from MnO to NiO (Liu et al., 2020, J. Phys.: Condens. Matter 32, 015502). In our tests it is 0.7 eV too wide in TiO₂, whose shell is empty, and in LiCoO₂, whose cobalt has no moment, it is 6.5 eV where HSE06 gives 4.2.", "A carrier is widely spread in the hybrid. In so small a cell its exchange with itself and the size correction then make its level too deep, so that isn't settled. In our tests such acceptors came out 0.15 to 0.35 eV deeper than measured.", "A charge of +1 isn't counted, since its last carriers are probably the band's own, which only so small a cell holds near the defect.", "As the Fermi level rises through the gap, the defect's charge seems to go from +1 to 0, then −1. (+1/0) isn't settled, and came out 0.05 eV above the valence-band top and 1.36 eV below the conduction-band bottom. (0/−1) isn't settled, and came out 0.22 eV above the valence-band top and 1.18 eV below the conduction-band bottom.", "Counting from the valence-band top, the study from r²SCAN+rVV10's energies, in HSE06's gap of 1.4 eV, has (0/−1) shallow, about 0.097 eV from the valence-band top by a hydrogen-like model.", "At a charge of +1, it has 3 S at 2.45 Å and 3 Se at 2.57 Å, where W had 3 S at 2.41 Å and 3 Se at 2.52 Å. At a charge of 0, with one unpaired electron, it has 3 S at 2.46 Å and 3 Se at 2.57 Å, where W had 3 S at 2.41 Å and 3 Se at 2.52 Å. At a charge of −1, it has 3 S at 2.46 Å and 3 Se at 2.56 Å, where W had 3 S at 2.41 Å and 3 Se at 2.52 Å.", "At a charge of +1 and 0 a carrier has a wide orbital, which in so small a cell gains up to 0.16 eV too much by exchange with itself, so it may be bound that much less.", "The remaining notes are on the crystal's structure and ground state.", "Only estimates put some other structures of this formula higher, so one may still be lower. They rest on stored DFT results in VASP's r²SCAN+rVV10, shifted by a fit to the scale of our DFT code's r²SCAN+rVV10. Only the shift depends on structures that a learned potential relaxed.", "At its size, the gap in r²SCAN+rVV10 is typically 20 to 40% too narrow, by our tests, and can be under half the real one."]}, "run_times": {"this_property": ["Our DFT code, r²SCAN DFPT permittivity and Born charges with their ground state (6 atoms, 225 k-points, further k-points of its own for the field's response): 11 s on 16 vCPUs (AMD EPYC).", "Our DFT code, RPA@r²SCAN dielectric matrix at one q-point with its ground state (6 atoms, 9 k-points, 1,043 empty bands, 150 eV screening cutoff): 8 s on 16 vCPUs (AMD EPYC).", "Our DFT code, DD-RSH-CAM single point, 2 runs (6 atoms, 225 k-points): 32 to 40 s each on 16 vCPUs (AMD EPYC).", "Our DFT code, DD-RSH-CAM's screened stand-in single point with band energies (6 atoms, 225 k-points, bands at 3 k-points): 79 s on 16 vCPUs (AMD EPYC).", "Our DFT code, r²SCAN single point, 2 runs (6 atoms): 6 s (98 k-points) and 8 s (432 k-points) on 4 vCPUs (AMD EPYC).", "Our DFT code, r²SCAN single point with band energies, 4 runs (6 atoms): from 5 s (225 k-points, bands at 4 k-points) to 11 s (98 k-points, bands at 96 k-points) on 4 vCPUs (AMD EPYC), summing to 30 s.", "Our DFT code, HSE06 single point with band energies (6 atoms, 225 k-points, bands at 4 k-points): 71 s on 16 vCPUs (Intel Xeon).", "Our DFT code, r²SCAN DFPT Γ-point phonons, permittivity and Born charges with their ground state (6 atoms, 225 k-points, further k-points of its own for the field's response): 32 s on 4 vCPUs (AMD EPYC 9R45).", "pydefect, finite-size charge corrections, 11 runs: 2 to 4 s each on 4 vCPUs, summing to 27 s.", "Its runs, timed or not, include those on the perfect crystal, and the semilocal search for the defect's structures."]}}